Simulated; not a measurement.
{"fragment": "Rh(C2H4)2Cp", "formula": "RhC9H13", "abbreviations": {"Cp": "cyclopentadienyl, C5H5"}, "face": "Rh(111)", "about": "Part of a network of reactions for the thermal atomic layer deposition of Rh on itself. The slab was cut from the crystal at rev-vdW-DF2's lattice (a = 3.811 Å), and is 6.6 Å thick, with its lowest 50% of atoms held. In rev-vdW-DF2's tests of this slab with Cl, CO and an adatom, a finer k-mesh than the energies' moved an energy of adsorption by up to 0.01 eV (0.6%), a wider cell (where the site was the same) by 0.04 eV (2.1%), and more held layers by 0.06 eV (3.0%), where the percentages are of those energies' mean size. The clean slab has no moment in rev-vdW-DF2, but r²SCAN+rVV10 has a magnetic state that is 3 meV an atom lower, which isn't used.", "method": "Plane-wave PAW DFT. rev-vdW-DF2 made the structures and vibrations, from starts that learned potentials proposed, and r²SCAN+rVV10, optB88-vdW and RPBE are single points on those structures. optB88-vdW is close kin to rev-vdW-DF2, so their agreement shows little, and RPBE has no dispersion, so it binds large fragments too weakly. A star marks what is adsorbed. Each fragment is alone in its cell on a clean face, where a film that grows is crowded and rough. Energies are electronic, with no zero-point energy unless they say so. The slab is Rh100, with its lowest 50 atoms held, in a cell of 1.57 nm² by 27.5 Å, with a dipole correction. Its k-mesh is 2×2 shifted for structures and 3×3 for energies, which are extrapolated from a Gaussian smearing of 0.2 eV. Each energy had a search for lower electronic states. rev-vdW-DF2's also tested for a magnet, and the other methods have spin only where it found one. Free molecules and solids were relaxed in rev-vdW-DF2 too, in cells and meshes of their own, and each method has one cutoff for them and the slab. Atoms count as bonded within 1.22 times the sum of their covalent radii plus 0.1 Å, and hollows of different stacking aren't told apart. Wavenumbers are with the slab held still, so by the reduced mass the stretch of a bond to one of its atoms is too low, by up to about half where that atom is much the lighter.", "search": "The learned potential PET-MAD relaxed 112 starts, which were made by bringing the free molecule down onto the face, so a form that lies behind a barrier isn't among them. It then tried 96 changes to the lowest. Another learned potential relaxed 144 more starts. DFT relaxed 4 of the proposed structures. Its metal stayed off the slab. ", "known_errors": ["Against 9 binding energies of H, O and small molecules on Ru, Rh and Ir, derived from measurements, the mean absolute error was 0.33 eV (29% of the mean size) in rev-vdW-DF2, 0.49 (43%) in r²SCAN+rVV10, 0.33 (29%) in optB88-vdW and 0.29 (25%) in RPBE. In rev-vdW-DF2, all of them were too strong. RPBE's error is mostly that of NH₃ and two alkanes, which it binds too weakly or not at all. In rev-vdW-DF2, 7 differences between them of over 0.2 eV (0.61 on average) were 25% off, and 100% had the right sign. So rev-vdW-DF2 missed our pass mark (0.2 eV and 25%, with differences under 50% off and 85% right in sign). Trends between faces are barely tested. No measured case had a halogen, a precursor or a large ligand, or was on Mo or a compound.", "In all 26 whole reactions that were checked against tabulated enthalpies (of metal halides, carbonyls and RuO₄), all four methods put the way from the gaseous precursor to the film too far uphill, by a mean 1.6 to 1.9 eV a molecule (47% to 57% of the mean size). Their spread doesn't show this error, and how it's shared among the steps is unknown.", "A random 75 early fragments were searched again, about three times as hard and from another seed. In rev-vdW-DF2 that found a state over 0.1 eV lower (3% of a mean formation energy) in 6 of them, by at most 0.8 eV. The larger ones among them had had about 50 to 65 starts on PET-MAD, where later ones have 112."], "adsorption_energy_eV": {"reaction": "Rh(C2H4)2Cp(g) → Rh(C2H4)2(Cp)*", "rev-vdW-DF2": -1.41, "r²SCAN+rVV10": -1.77, "optB88-vdW": -1.38, "RPBE": 0.27, "range": "2.04 eV, 169% of their mean size (0.39 eV without RPBE)", "signs": "differ, but only by RPBE's"}, "formation_energy_eV": {"reaction": "Rh(solid) + 9 CH4(g) → Rh(C2H4)2(Cp)* + 11.5 H2(g)", "rev-vdW-DF2": 8.99, "r²SCAN+rVV10": 9.74, "optB88-vdW": 8.98, "RPBE": 11.62, "range": "2.64 eV, 27% of their mean size (0.76 eV without RPBE)", "signs": "agree"}, "desorption": {"about": "Whole, by detailed balance with an ideal gas, assuming that every collision sticks with no barrier, on 15 sites a nm². It may react sooner. The adsorbate's atoms vibrate harmonically on a rigid slab, with imaginary modes and those under 50 cm⁻¹ raised to that, which understates the entropy of what is loosely bound.", "°C": [200, 300, 400], "rev-vdW-DF2_zero_point_change_on_adsorbing_eV": -0.07, "free_energy_of_adsorption_at_10_Pa_eV": {"rev-vdW-DF2": [-0.1, 0.17, 0.44], "r²SCAN+rVV10": [-0.47, -0.19, 0.07], "optB88-vdW": [-0.07, 0.2, 0.47]}, "log10_rate_constant_per_s": {"rev-vdW-DF2": [2.7, 5.2, 7.0], "r²SCAN+rVV10": [-1.2, 2.0, 4.2], "optB88-vdW": [3.0, 5.5, 7.2], "range": [4.2, 3.5, 3.0]}, "unbound_at_this_structure_or_too_weakly_bound_for_a_rate_in": ["RPBE"]}, "in_rev-vdW-DF2": {"bonded": "C to 1 Rh (×5)", "bonds_to_the_slab_Å": {"C14–Rh(s)": [2.34], "C16–Rh(s)": [2.24], "C18–Rh(s)": [2.25], "C20–Rh(s)": [2.28], "C22–Rh(s)": [2.25]}, "own_bonds_Å": {"Rh1–C2": 2.14, "Rh1–C5": 2.13, "C2–C5": 1.41, "Rh1–C8": 2.11, "Rh1–C11": 2.12, "C8–C11": 1.42, "Rh1–C14": 2.23, "Rh1–C16": 2.38, "C14–C16": 1.47, "Rh1–C18": 2.42, "C16–C18": 1.46, "Rh1–C20": 2.36, "C18–C20": 1.48, "Rh1–C22": 2.33, "C14–C22": 1.47, "C20–C22": 1.46}, "bader_charge_e": 0.1, "bader_charges_e": {"Rh1": 0.5, "C2": -0.09, "C5": -0.08, "C8": -0.08, "C11": -0.08, "C14": -0.19, "C16": -0.12, "C18": -0.13, "C20": -0.15, "C22": -0.13}, "work_function_eV": {"clean": 5.42, "with_it": 4.3}, "d_band_centre_of_the_bonded_atoms_when_clean_eV": -1.77, "largest_move_of_a_slab_atom_Å": 0.16, "wavenumbers_cm-1": "37 40 51 84 87 95 99 105 169 189 201 235 270 299 306 389 415 449 470 483 508 667 699 704 742 751 764 773 802 802 835 855 884 900 914 921 932 944 960 967 968 995 1004 1182 1186 1197 1206 1212 1245 1251 1308 1326 1422 1430 1485 1496 3011 3015 3021 3023 3062 3081 3086 3089 3091 3104 3105 3110 3113", "structure_Å": "Rh1 0.00 0.00 4.23; C2 -1.14 1.21 5.57; H3 -1.78 1.87 4.97; H4 -0.51 1.72 6.30; C5 -1.49 -0.14 5.75; H6 -1.13 -0.69 6.62; H7 -2.40 -0.54 5.30; C8 1.62 0.02 5.59; H9 2.51 0.41 5.08; H10 1.38 0.52 6.53; C11 1.20 -1.32 5.37; H12 0.64 -1.85 6.14; H13 1.76 -1.97 4.69; C14 0.97 -0.49 2.29; H15 1.91 -1.03 2.46; C16 0.82 0.97 2.21; H17 1.61 1.67 2.50; C18 -0.60 1.26 2.26; H19 -1.04 2.21 2.56; C20 -1.34 -0.02 2.28; H21 -2.38 -0.12 2.56; C22 -0.36 -1.11 2.21; H23 -0.56 -2.15 2.47; Rh(s) 1.51 -0.81 0.03; Rh(s) 0.15 1.55 0.16; Rh(s) -1.22 -0.82 0.15"}, "run_times": ["a search for a fragment's poses with the learned potential PET-MAD (123 atoms): 1,338 s on 16 vCPUs (AMD EPYC).", "relaxations with a learned potential, and not DFT (123 atoms): 34 s on one shared H100.", "rev-vdW-DF2 relaxation of a slab, 5 runs (100 to 123 atoms): 59 to 1,986 s each on 16 vCPUs (AMD EPYC).", "rev-vdW-DF2 single point on a slab, with a search for lower electronic states, 3 runs (100 to 123 atoms): 39 to 1,254 s each on 16 vCPUs (AMD EPYC).", "r²SCAN+rVV10 single point on a slab, with a search for lower electronic states, 2 runs (100 to 123 atoms): 298 to 604 s each on 16 vCPUs (AMD EPYC).", "optB88-vdW single point on a slab, with a search for lower electronic states, 2 runs (100 to 123 atoms): 86 to 155 s each on 16 vCPUs (AMD EPYC).", "RPBE single point on a slab, with a search for lower electronic states, 2 runs (100 to 123 atoms): 68 to 151 s each on 16 vCPUs (AMD EPYC).", "rev-vdW-DF2 force constants of an adsorbate by finite differences in the DFT code, 4 runs (123 atoms): 1,622 to 1,853 s each on 16 vCPUs (AMD EPYC)."]}